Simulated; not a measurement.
{"formula": "HgCdSe2", "space_group": "Pmn2_1", "property": "relaxed structure and formation energy", "method": {"name": "r²SCAN+rVV10", "program": "dft", "known_error": "On compounds with a large volume per atom in our tests, it missed measured formation enthalpies by 0.06 eV per atom and volumes by 1.7% on average. Its competing phases and elements may have used any of our builds. Put on one zero, their energies agreed within 0.13 meV per atom in nine of ten, but about one magnetic run in fifty ended in another state."}, "notes": ["A learned potential took the relaxation's first steps, and DFT finished it. No distortion of lower symmetry was looked for, except any that an order of spins or orbitals brings, so the crystal may be unstable against one.", "The values with spin–orbit coupling rest on a further run, with no atom moved. All the others leave it out.", "The hull is built from a list of measured and predicted phases of these elements, in the same method. Most of those were relaxed by a learned potential and then loosely by DFT, which in a few left the potential's cell as it was.", "A label such as Se1 counts that element's sites, in the structure's order.", "The formation energy is relative to solid Hg, hcp Cd and trigonal Se.", "Its two gaps alone don't show whether spin–orbit coupling has inverted the bands."], "caution": "Some of these results are doubtful; see the notes after them.", "structure": {"cell": {"a": 4.334, "b": 7.478, "c": 7.086}, "sites": [["Hg", "2a", 0, 0.085, 0], ["Cd", "2a", 0, 0.4171, 0.4987], ["Se", "2a", 0, 0.0841, 0.6236], ["Se", "2a", 0, 0.4206, 0.1254]], "relaxed_in": "r²SCAN+rVV10", "before_relaxation": {"source": "a calculated one from the Alexandria database", "space_group": "Pmn2_1", "cell": {"a": 4.407, "b": 7.619, "c": 7.208}, "sites": [["Hg", "2a", 0, 0.085, 0], ["Cd", "2a", 0, 0.4172, 0.4984], ["Se", "2a", 0, 0.085, 0.6231], ["Se", "2a", 0, 0.4204, 0.1251]]}}, "values": {"formation_energy_eV_per_atom": -0.472, "energy_above_hull_meV_per_atom": 18, "cohesive_energy_eV_per_atom": 2.34, "band_gap_eV": 0.15, "gap_is_direct": true, "least_direct_gap_eV": 0.15, "density_g_per_cm3": 6.81, "volume_Å3_per_atom": 28.71, "magnetic_order": "none", "formation_energy_with_spin_orbit_eV_per_atom": -0.477, "band_gap_with_spin_orbit_eV": 0.07, "least_direct_gap_with_spin_orbit_eV": 0.07, "dimensions_of_bonding": 3, "is_polar": true, "nearest_neighbours_Å": {"Cd–Se": 2.64, "Hg–Se": 2.66}, "neighbours": {"Hg": "4 Se (3 at 2.66 and 1 at 2.67 Å) [HgSe₄ tetrahedron]", "Cd": "4 Se at 2.64 Å [CdSe₄ tetrahedron]", "Se1": "1 Cd at 2.64 Å and 3 Hg (2 at 2.66 and 1 at 2.67 Å)", "Se2": "3 Cd at 2.64 Å and 1 Hg at 2.66 Å"}, "lowest_mixture_of_other_formulas": [{"formula": "CdSe", "space_group": "P6_3mc", "share_of_atoms": 0.5, "formation_energy_eV_per_atom": -0.726, "structure_is_from": "the Materials Project"}, {"formula": "HgSe", "space_group": "P3_221", "share_of_atoms": 0.5, "formation_energy_eV_per_atom": -0.254, "structure_is_from": "the Materials Project"}], "energy_above_that_mixture_meV_per_atom": 18}, "notes_on_the_results": {"notes": ["With a gap as narrow as this crystal's, r²SCAN+rVV10 can put the wrong valley lowest, as it does in Ge.", "Through its 4 Se, Hg shares corners with 6 Hg (Hg–Se–Hg 109°) and 6 Cd. Through its 4 Se, Cd shares corners with 6 Hg and 6 Cd (Cd–Se–Cd 110°).", "The HgSe in the mixture lies 24 meV per atom below its usual form, which is in space group F-43m (COD 9000047).", "Another structure of this formula, one from the Materials Project in space group R3m, lies 3 meV per atom below the crystal, which counts as a tie, and has nearly the same volume.", "No moments survive from a start with parallel spins.", "The band gap is direct, at Γ.", "In r²SCAN+rVV10, a gap as narrow as this crystal's is often half the real one, or less."]}, "run_times": {"relaxation_and_ground_state": ["The learned potential PET-MAD, first guess at the structure, which DFT may not use (8 atoms): 11 s on 4 vCPUs (AMD EPYC).", "r²SCAN+rVV10 single point, 6 runs (8 atoms): from 11 s (54 k-points, light settings) to 24 s (54 k-points, spin-polarised) on 4 vCPUs (AMD EPYC), summing to 1.8 min.", "r²SCAN+rVV10 relaxation (8 atoms, 90 k-points, 5 steps): 12 s on 16 vCPUs (AMD EPYC).", "r²SCAN+rVV10 single point with band energies (8 atoms, 90 k-points, bands at 120 k-points): 14 s on 16 vCPUs (AMD EPYC).", "r²SCAN+rVV10 single point with band energies (8 atoms, 90 k-points, bands at 4 k-points): 18 s on 4 vCPUs (AMD EPYC).", "r²SCAN+rVV10+SOC single point with band energies, 2 runs (8 atoms, 54 k-points): 15 s (bands at 11 k-points) and 21 s (with a search for the band edges over many further k-points) on 16 vCPUs (AMD EPYC).", "Together these used 26 vCPU-minutes."]}}